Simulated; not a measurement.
{"formula": "PbTe", "space_group": "Cm", "property": "spin–orbit splittings at the band edges", "method": {"name": "r²SCAN with spin–orbit coupling", "program": "dft", "known_error": "In our tests on 11 semiconductors with no atom heavier than tellurium, r²SCAN's split-off energies were typically 5% under the measured ones (in Carrier and Wei, arXiv:cond-mat/0403409), while its gaps are usually too narrow, and its spin splittings have had only one test against measurement (Sakano et al., arXiv:1205.3005)."}, "notes": ["The bands, and so the gap, were made self-consistent with spin–orbit coupling, with no atom moved.", "Coordinates of k are in the reciprocal axes of the conventional cell.", "The remaining notes are on the crystal's structure and ground state.", "The ground state's two gaps alone don't show whether spin–orbit coupling has inverted the bands.", "Without spin–orbit coupling, the gap in r²SCAN+rVV10 of a compound of Pb, Bi or Po can be far wider than the real one, as it is in PbTe and Bi₂Te₃.", "With spin–orbit coupling a gap in r²SCAN+rVV10 is usually too narrow, unless the bands are inverted, so it needn't be nearer the real one than the gap without."], "caution": "Some of these results are doubtful; see the notes after them.", "values": {"r²SCAN_gap_without_the_coupling_eV": 0.88, "r²SCAN_gap_with_the_coupling_eV": 0.43, "valence_top_at": "near k = (0.47, 0.05, −0.43)", "conduction_bottom_at": "near k = (0, 0.42, 0.5)", "valence_spin_splitting_meV": 170, "conduction_spin_splitting_meV": 560}, "measured": ["Measured on PbTe (phase not stated): band gap 0.31 eV (298 K, direct, at L point).", "Measured on PbTe (Fm-3m): band gap 0.29 eV (bulk).", "Measured on PbTe (Fm-3m): band gap 0.3 eV (approximate)."], "structure": {"cell": {"a": 12.404, "b": 4.483, "c": 8.484, "beta": 116.44}, "sites": [["Pb", "2a", 0, 0, 0], ["Pb", "2a", 0.147, 0, 0.6506], ["Pb", "2a", 0.329, 0, 0.2891], ["Te", "2a", 0.4088, 0, 0.7229], ["Te", "2a", 0.5953, 0, 0.3709], ["Te", "2a", 0.7612, 0, 0.0103]], "relaxed_in": "r²SCAN+rVV10", "starting_structure": "a calculated one from the Alexandria database"}, "ground_state": {"method": "r²SCAN+rVV10", "program": "dft", "energy_above_hull_meV_per_atom": 85, "magnetic_order": "none"}, "notes_on_the_results": {"notes": ["In so narrow a gap the coupling may have inverted the bands, which this calculation doesn't check.", "Without the coupling, neither edge is a threefold level that lies clear of the other bands, so no split-off energy is given.", "Spins at the valence edge: the band's two branches lie 165 meV apart. The edge is a valley away from the k-points at which time reversal makes them meet, so it has no linear coefficient. Of such points the band comes nearest to the edge at the zone-boundary point k = (1, 0, 0), 160 meV lower, near which its branches part by 2αk, with α of 1.64 eV Å along [0 1 0], 0.78 roughly along [1 0 1], and next to nothing at right angles to both.", "Spins at the conduction edge: the band's two branches lie 557 meV apart, with their spins roughly along [1 0 −2]. The edge is a valley away from the k-points at which time reversal makes them meet, so it has no linear coefficient. Of such points the band comes nearest to the edge at the zone-boundary point k = (1, 0, 0), 101 meV higher, near which its branches part by 2αk, with α of 2.77 eV Å along [0 1 0] and next to nothing across it.", "The remaining notes are on the crystal's structure and ground state.", "The crystal lies 85 meV per atom above another structure of this formula, a measured one (COD 9011358) in space group Fm-3m."]}, "run_times": {"this_property": ["r²SCAN single point, 2 runs (6 atoms): 9 s (50 k-points) and 18 s (200 k-points) on 4 vCPUs (Intel Xeon).", "r²SCAN single point with band energies, 4 runs (6 atoms, 50 k-points): from 11 s (bands at 26 k-points) to 36 s (bands at 68 k-points) on 4 vCPUs (Intel Xeon), summing to 1.7 min.", "r²SCAN+SOC single point with band energies (6 atoms, 50 k-points, with a search for the band edges over many further k-points): 36 s on 16 vCPUs (Intel Xeon).", "Together these used 18 vCPU-minutes."]}}